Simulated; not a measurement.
{"reaction": "Ag(hfac)(C2Me2) → Ag(hfac) + butyne", "what": "Loss of C2Me2 from (2-butyne)(hexafluoroacetylacetonato)silver as a neutral molecule, in the gas", "ligands": {"hfac": "hexafluoroacetylacetonato", "C2Me2": "2-butyne"}, "about": "Each species is calculated as one uncharged molecule in vacuum, in its lowest form found, whatever its form in a real solid, liquid or vapour. Molecules are chosen to fill series, and some have never been made.", "series": ["Loss of L from Ag(hfac)L as a neutral molecule, in the gas"], "method": {"program": "The DFT code, in Gaussian basis sets, with all electrons and scalar relativity (X2C).", "structures": "Shapes, conformers and spins were searched with the learned potential OrbMol-v2. The lowest few of each spin were then relaxed in PBE0-D3(BJ), which also gave the harmonic vibrations. That used x2c-TZVPPall on C and H, and the energies' basis on other atoms.", "energies": "Single points on those structures, each with a search for lower electronic states, in x2c-TZVPPall (quadruple zeta from K on) with added diffuse functions, and with no counterpoise correction. Open shells are unrestricted, and so is a singlet where that lowers it. Each species has the spin that is lowest in ωB97M-V, which is the main method. ωB97M(2) is a double hybrid. Its second-order term can fail badly for a partly filled d shell, above all in the first row.", "CCSD(T)": "On restricted Hartree–Fock orbitals, in x2c-TZVPPall, plus MP2's change on going to x2c-QZVPPall with added diffuse functions. Hf to Hg instead have cc-pwCVTZ-PP and cc-pwCVQZ-PP, with core potentials. The valence is correlated, with any shells just under it, and the rest is frozen. It isn't extrapolated to a complete basis.", "thermal_terms": "An ideal gas at 1 bar, of rigid rotors with PBE0-D3(BJ)'s unscaled harmonic vibrations. The entropy of modes under about 100 cm⁻¹ is damped by Grimme's formula. Only one conformer counts, so entropies and free energies of floppy molecules are rough. All the methods share these terms, and the spin–orbit shift.", "charges_and_bond_orders": "Intrinsic charges and spin populations come from the DFT code's own form of intrinsic atomic orbitals, and bond orders are Wiberg–Mayer indices in similar orbitals.", "spin_orbit_coupling": "Its shift is that of self-consistent two-component PBE0, in a triple-zeta basis with spin–orbit core potentials on heavy atoms. A light degenerate radical has its first-order lowering instead, and a free F, Cl or Br atom has its hydride's shift plus that lowering (an atom's from the DFT code's built-in PBE atom)."}, "check_against_measurements": "This reaction counts as unchecked, as the check had too few cases like it. On 25 measured binding enthalpies of neutral ligands (mostly CO on transition metals, and amines and ethers on group 13), ωB97M-V is off by a mean of 13 kJ/mol (12%), and misses the marks that were set beforehand.", "check_of_the_search": "Of 139 random reactions that were searched again, with 2.5 times the effort and other random starts, 0 of 263 species and 2 of 32 saddles came out over 4 kJ/mol lower. The largest fall in a barrier was 41 kJ/mol (13%). The reaction enthalpies moved by a mean of 0.1 kJ/mol (0.04%). That leaves out 1 whose repeat hadn't ended.", "products_less_reactants": {"enthalpy_at_298_K_kJ_per_mol": {"ωB97M-V": 105.3, "PBE0-D3(BJ)": 118.3, "r²SCAN-D4": 136.8, "ωB97M(2)": 115.9, "CCSD(T)": 115.4}, "agreement": "The 5 values agree on its sign. They span 31 kJ/mol, or 30% of ωB97M-V's.", "its_parts_kJ_per_mol": {"ωB97M-V electronic energy": 110.0, "spin–orbit shift": 0.6, "PBE0-D3(BJ) zero-point energy": -4.3, "heating to 298 K": -1.0}, "PBE0-D3(BJ)_entropy_at_298_K_J_per_mol_K": 160, "ωB97M-V_Gibbs_energy_at_1_bar_kJ_per_mol": {"298 K": 58, "500 K": 23, "700 K": -11}, "D3(BJ)_dispersion's_part_of_PBE0's_value_kJ_per_mol": 12.1}, "the_broken_bond_in_PBE0-D3(BJ)": {"ligand": "C2Me2", "binds": "by 2 of its 2 possible donor atoms", "distances_Å": {"Ag–C": [2.205, 2.205]}, "sum_of_those_bonds'_orders": 0.51, "ligand's_intrinsic_charge_e": -0.01, "ligand's_Bader_charge_e": 0.13, "electronic_energy_to_part_the_unrelaxed_fragments_kJ_per_mol": 144, "their_relaxation_afterwards_kJ_per_mol": {"the rest": -2, "the ligand": -19}}, "ceilings_on_the_rate": {"method": "A rough ceiling, as no path was searched: the equilibrium constant, times the rate at which the two products would rejoin if every collision of hard spheres 5 Å across did so, and at most kT/h. A barrier to rejoining, a change of spin or the need to line up makes the real rate lower, perhaps by powers of ten. It's the forward rate alone, in the high-pressure limit, so a small molecule at a reactor's pressure can be far slower, and a surface far faster. The rates aren't checked against measurements, and an error of 10 kJ/mol changes one 8-fold at 300 °C. The methods share their entropies, whose error can be tenfold too, and isn't in the spread.", "200 °C": {"log10_of_the_rate_per_s": {"ωB97M-V": 6.7, "PBE0-D3(BJ)": 5.2, "r²SCAN-D4": 3.2, "ωB97M(2)": 5.5, "CCSD(T)": 5.6}, "spread_across_methods_in_powers_of_ten": 3.5, "in_ωB97M-V": {"set_by": "the products' parting", "ΔH_kJ_per_mol": 103, "log10_of_the_prefactor_of_exp(−ΔH/RT)_per_s": 18.0}}, "300 °C": {"log10_of_the_rate_per_s": {"ωB97M-V": 8.7, "PBE0-D3(BJ)": 7.5, "r²SCAN-D4": 5.8, "ωB97M(2)": 7.7, "CCSD(T)": 7.8}, "spread_across_methods_in_powers_of_ten": 2.9, "in_ωB97M-V": {"set_by": "the products' parting", "ΔH_kJ_per_mol": 101, "log10_of_the_prefactor_of_exp(−ΔH/RT)_per_s": 17.9}}, "400 °C": {"log10_of_the_rate_per_s": {"ωB97M-V": 10.1, "PBE0-D3(BJ)": 9.1, "r²SCAN-D4": 7.7, "ωB97M(2)": 9.3, "CCSD(T)": 9.4}, "spread_across_methods_in_powers_of_ten": 2.4, "in_ωB97M-V": {"set_by": "the products' parting", "ΔH_kJ_per_mol": 99, "log10_of_the_prefactor_of_exp(−ΔH/RT)_per_s": 17.9}}}, "species": [{"species": "Ag(hfac)(C2Me2)", "name": "(2-butyne)(hexafluoroacetylacetonato)silver", "formula": "C9H7AgF6O2", "spin": "singlet", "starts_relaxed": {"by the learned potential": 48, "by DFT, until clearly higher": 3}, "in_PBE0-D3(BJ)": {"bonds_to_the_centre": [{"ligand": "hfac", "count": 1, "binds": "by 2 of its 2 possible donor atoms", "distances_Å": {"Ag–O": [2.202, 2.202]}, "sum_of_those_bonds'_orders": 0.36, "ligand's_intrinsic_charge_e": -0.79}, {"ligand": "C2Me2", "count": 1, "binds": "by 2 of its 2 possible donor atoms", "distances_Å": {"Ag–C": [2.205, 2.205]}, "sum_of_those_bonds'_orders": 0.51, "ligand's_intrinsic_charge_e": -0.01}], "angles_degrees": {"C2Me2–Ag–O": [137], "O–Ag–O": [85]}, "centre's_charge_e": {"intrinsic": 0.8, "Bader": 0.65}, "dipole_moment_D": 7.12, "highest_filled_level_eV": -7.07, "orbital_gap_eV": 5.14, "zero_point_energy_kJ_per_mol": 399.9, "entropy_at_298_K_J_per_mol_K": 618, "strongest_harmonic_infrared_bands_[cm⁻¹,km/mol]": [[1186, 665], [1230, 469], [1282, 381], [1589, 333], [1720, 540]], "atoms_Å": "Ag 0.000 0.000 0.000; F -1.374 2.645 -3.837; C -1.352 3.323 -2.686; F -0.235 4.055 -2.665; F -2.387 4.168 -2.697; C -1.367 2.345 -1.494; O -0.397 1.564 -1.499; C -2.425 2.449 -0.589; C -2.575 1.637 0.536; C -3.805 1.887 1.433; F -3.413 2.193 2.673; F -4.553 0.783 1.503; F -4.589 2.878 1.002; O -1.855 0.710 0.952; H -3.171 3.204 -0.771; C 0.711 -2.308 2.089; C 1.168 -1.660 0.863; C 1.770 -1.307 -0.149; C 2.704 -1.140 -1.258; H 1.407 -3.102 2.367; H 0.652 -1.595 2.911; H -0.279 -2.745 1.956; H 2.206 -1.290 -2.216; H 3.135 -0.139 -1.261; H 3.514 -1.867 -1.170"}}, {"species": "Ag(hfac)", "name": "(hexafluoroacetylacetonato)silver", "formula": "C5HAgF6O2", "spin": "singlet", "spins_tried": ["singlet", "triplet"], "starts_relaxed": {"by the learned potential": 30, "by DFT, until clearly higher": 5}, "in_PBE0-D3(BJ)": {"bonds_to_the_centre": [{"ligand": "hfac", "count": 1, "binds": "by 2 of its 2 possible donor atoms", "distances_Å": {"Ag–O": [2.201, 2.201]}, "sum_of_those_bonds'_orders": 0.43, "ligand's_intrinsic_charge_e": -0.78}], "angles_degrees": {"O–Ag–O": [90]}, "centre's_charge_e": {"intrinsic": 0.79, "Bader": 0.75}, "dipole_moment_D": 4.75, "highest_filled_level_eV": -7.44, "orbital_gap_eV": 4.45, "zero_point_energy_kJ_per_mol": 174.4, "entropy_at_298_K_J_per_mol_K": 490, "strongest_harmonic_infrared_bands_[cm⁻¹,km/mol]": [[1191, 674], [1233, 418], [1286, 344], [1548, 425], [1709, 413]], "atoms_Å": "Ag 0.000 0.000 0.000; F 0.811 1.097 5.278; C 1.409 0.657 4.170; F 1.887 -0.562 4.426; F 2.444 1.461 3.922; C 0.475 0.608 2.939; O 1.060 0.189 1.920; C -0.845 1.024 3.128; C -1.854 1.063 2.161; C -3.243 1.563 2.616; F -4.158 0.613 2.410; F -3.295 1.901 3.906; F -3.596 2.635 1.904; O -1.836 0.755 0.952; H -1.114 1.347 4.119"}}, {"species": "butyne", "name": "2-butyne", "formula": "C4H6", "smiles": "CC#CC", "spin": "singlet"}], "run_times": ["search over shapes, conformers and spins, with the learned potential OrbMol-v2, 3 runs (10 to 25 atoms): 20 to 247 s each on 4 vCPUs (AMD EPYC).", "PBE0-D3(BJ) relaxations and vibrations, in the DFT code (25 atoms): 925 s on 16 vCPUs (AMD EPYC).", "single points in four functionals, with PBE0's charges and bond orders, in the DFT code (25 atoms): 170 s on 16 vCPUs (AMD EPYC).", "PBE0-D3(BJ) relaxations and vibrations, in the DFT code (15 atoms): 1,056 s on 8 vCPUs (AMD EPYC).", "single points in four functionals, with PBE0's charges and bond orders, in the DFT code (15 atoms): 303 s on 8 vCPUs (AMD EPYC).", "PBE0-D3(BJ) relaxations and vibrations, in the DFT code (10 atoms): 13 s on 4 vCPUs (AMD EPYC).", "single points in four functionals, with PBE0's charges and bond orders, in the DFT code (10 atoms): 22 s on 4 vCPUs (AMD EPYC).", "PBE0 single points without and with spin–orbit coupling, in the DFT code (25 atoms): 39 s on 16 vCPUs (AMD EPYC).", "CCSD(T) in a triple-zeta basis, and MP2 in a quadruple-zeta one, in the DFT code, 2 runs (15 to 25 atoms): 37 to 73 s each on one H200.", "PBE0 single points without and with spin–orbit coupling, in the DFT code (15 atoms): 24 s on 8 vCPUs (AMD EPYC).", "PBE0 single points without and with spin–orbit coupling, in the DFT code (10 atoms): 4 s on 4 vCPUs (AMD EPYC).", "CCSD(T) in a triple-zeta basis, and MP2 in a quadruple-zeta one, in the DFT code (10 atoms): 13 s on 8 vCPUs (AMD EPYC).", "PBE0-D3(BJ) single points of the two unrelaxed fragments, in the DFT code (15 atoms): 21 s on 8 vCPUs (AMD EPYC)."]}